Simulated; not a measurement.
{"property": "how strain changes a hop's barrier", "host": "fcc Rh", "formula": "Rh", "defect": "Si on a site of Rh paired with a vacancy of Rh", "symbol": "Si_Rh–v_Rh", "method": "Plane-wave PAW DFT, in a supercell of 108 sites with 4×4×4 k-points, Methfessel–Paxton smearing of 0.2 eV and the defect's own symmetry, at 0 K and without vibrations, dispersion or spin–orbit coupling. The starts are the lowest form and the highest saddle of the lowest path for long-range travel that a search with elastic bands had found in r²SCAN, without strain and with an older build. That path keeps the vacancy within 3.9 Å of the guest. PBEsol relaxed the atoms to 0.005 eV/Å without strain, and to 0.01 at each strain of the series. The saddle, to twice those forces, came from a minimum-mode search on 2×2×2 k-points that tested its curvature and order once but not its ends, and was mostly followed by relaxations across that mode and our own Newton steps along it. r²SCAN and RPBE each moved the atoms again, without strain. Each method has its own lattice and elastic constants, and its cutoff's middle is 390 eV in PBEsol, 450 eV in r²SCAN and 390 eV in RPBE. Each relaxed cell was searched for lower electronic states of that symmetry. A strained one starts from the unstrained structure and magnetic order, so another form may come lower under strain. Dipoles come from the stress less the perfect supercell's, averaged over the defect's own symmetry.", "known_error": "This kind missed its check against measurements. The main methods missed five measured migration volumes, all small and four of them in metals, by 93% of their mean size on average, and one in its sign. PBEsol came within 15% on average of ten activation volumes of diffusion in Cu, Ag, Au and Al, but those are mostly the vacancy's formation. Five interstitials' anisotropies at rest in bcc metals came within 4% on average, though four were measured only as one range. No compound or saddle's anisotropy was checked. The k-mesh suits the barrier and the migration volume, in which its error mostly cancels, but is coarse for each state's own relaxation volume and dipole. ", "definitions": "Strain and stress are positive in tension. The conventional cell's a lies along x and its b in the plane of x and y, and tensors are listed as xx, yy, zz, yz, xz and xy. The elastic dipole is minus the formation energy's slope in the strain, with the atoms' chemical potentials fixed. The relaxation volume is that energy's slope in the pressure, where 1 Å³ is 6.24 meV/GPa. It's the crystal's change of volume at a fixed number of sites. An atom's listed neighbours are only its nearest, and may leave out bonds that are over about a tenth longer. So these volumes and the series leave out the new site that a vacancy's atom may take elsewhere, which its formation volume and enthalpy would include. The barrier is the saddle's energy over the lowest form's, which needn't lie beside it, and leaves out the defect's formation. The migration dipole is the saddle's less the mean over the lowest form's orientations, and a positive migration volume means that pressure raises the barrier. Under biaxial strain the crystal is a film on the named plane with a free face, and under uniaxial stress a bar along the named direction with free sides, both by linear elasticity. Slopes are for the printed orientation under each equivalent plane or direction. The series takes at each sign the one that lowers the energy most, as if the defect could turn, and does so for the form and the saddle separately, so it gives the easiest copy of this hop, which needn't be enough for long-range travel. The barrier's slopes hold only while a strain splits the lowest form's orientations by less than kT.", "notes": ["The series changes the barrier by more than the margin at which the search met another form. No such rival was strained, so at the larger strains this needn't be the barrier to travel."], "host_crystal": {"space_group": "Fm-3m", "a_b_c_Å": {"PBEsol": [3.78, 3.78, 3.78], "r²SCAN": [3.8, 3.8, 3.8], "RPBE": [3.853, 3.853, 3.853]}, "volume_per_atom_Å3": {"PBEsol": 13.5, "r²SCAN": 13.72, "RPBE": 14.3}, "bulk_modulus_GPa": {"PBEsol": 296, "r²SCAN": 282, "RPBE": 239}, "elastic_constants_in_PBEsol_GPa": {"C11": 473, "C12": 208, "C44": 214}}, "lowest_form": {"structure_in_PBEsol": {"point_group_within_0.04_Å": "mm2", "in_words": "One Si has 11 Rh at 2.59 to 2.70 Å, and lies on a site of Rh, which in the perfect crystal has 12 neighbours at a mean 2.67 Å. A site of Rh, which in the perfect crystal has 12 neighbours at a mean 2.67 Å, is empty, with 11 Rh at 2.61 to 2.64 Å and 1 Si at 2.62 Å from its middle.", "nearest_atoms_Å": ["Si -0.93 -0.93 0.00", "Rh 0.90 -0.93 1.83", "Rh -0.93 0.90 1.83", "Rh 0.90 -0.93 -1.83", "Rh -0.93 0.90 -1.83", "Rh -0.94 2.79 0.00", "Rh 0.93 2.79 1.86", "Rh 2.79 -0.94 0.00", "Rh 2.79 0.93 1.86", "Rh 0.93 2.79 -1.86", "Rh 2.79 0.93 -1.86", "Rh -2.83 0.92 0.00", "Rh 0.92 -2.83 0.00", "Rh 2.79 2.79 0.00", "Rh -2.84 -0.96 1.87", "Rh -0.96 -2.84 1.87", "Rh -2.84 -0.96 -1.87", "Rh -0.96 -2.84 -1.87", "Rh -2.83 -2.83 0.00"]}, "Bader_charges_and_volumes_in_PBEsol": "Si +0.72 e and 11.3 Å³", "elastic_dipole_eV": {"PBEsol": [-10.8, -10.8, -12.7, 0.0, 0.0, 0.2], "r²SCAN": [-11.0, -11.0, -12.9, 0.0, 0.0, 0.1], "RPBE": [-9.4, -9.4, -11.3, 0.0, 0.0, 0.2]}, "relaxation_volume_Å3": {"PBEsol": -6.2, "r²SCAN": -6.6, "RPBE": -6.7}}, "saddle": {"structure_in_PBEsol": {"point_group_within_0.04_Å": "m", "in_words": "One Si has 8 Rh at 2.28 to 2.62 Å, and lies 0.33 Å from a site of Rh, which in the perfect crystal has 12 neighbours at a mean 2.67 Å. One Rh lies between the sites, with 1 Si at 2.28 Å, 2 Rh at 2.43 to 2.49 Å and 3 Rh at 2.69 to 2.71 Å. A site of Rh, which in the perfect crystal has 12 neighbours at a mean 2.67 Å, is empty, with 10 Rh at 2.57 to 2.78 Å and 1 Si at 2.96 Å from its middle. A second has the same distances.", "nearest_atoms_Å": ["Si -0.73 -1.58 -0.73", "Rh 0.11 0.36 0.11", "Rh -2.54 -3.19 -0.63", "Rh -0.63 -3.19 -2.54", "Rh 1.32 -1.37 1.32", "Rh -0.66 2.60 -0.66", "Rh -2.51 -1.27 -2.51", "Rh 1.26 -3.16 -0.63", "Rh -0.63 -3.16 1.26", "Rh -2.44 -1.23 1.23", "Rh 1.23 -1.23 -2.44", "Rh 1.23 0.61 3.09", "Rh 3.09 0.61 1.23", "Rh -2.48 0.63 -0.62", "Rh -2.49 0.61 3.12", "Rh -0.62 0.63 -2.48", "Rh 3.12 0.61 -2.49", "Rh -0.63 -1.26 3.13", "Rh 3.13 -1.26 -0.63", "Rh -2.50 2.48 1.27"]}, "Bader_charges_and_volumes_in_PBEsol": "Si +1.03 e and 9.1 Å³; Rh -0.25 e and 17.0 Å³", "elastic_dipole_eV": {"PBEsol": [-9.9, -1.5, -9.9, -2.1, 2.1, -2.1], "r²SCAN": [-9.4, -2.0, -9.4, -1.9, 2.1, -1.9], "RPBE": [-8.1, -1.2, -8.1, -1.8, 2.0, -1.8]}, "relaxation_volume_Å3": {"PBEsol": -3.8, "r²SCAN": -3.9, "RPBE": -3.9}}, "hop": {"largest_moves_between_its_ends": "Rh by (1.8, 0.0, -1.8) Å", "barrier_eV": {"PBEsol": 1.31, "r²SCAN": 1.15, "RPBE": 1.03}, "migration_dipole_eV": {"PBEsol": [1.6, 9.9, 1.6, -2.1, 2.1, -2.1], "r²SCAN": [2.2, 9.6, 2.2, -1.9, 2.1, -1.9], "RPBE": [2.0, 8.8, 2.0, -1.8, 2.0, -1.8]}, "migration_volume_Å3": {"PBEsol": 2.4, "r²SCAN": 2.6, "RPBE": 2.9}, "slopes_of_the_barrier": {"meV_per_%_of_biaxial_strain": {"(1 1 1), (1 -1 -1), (1 1 -1)": {"PBEsol": -85, "r²SCAN": -88, "RPBE": -82}, "(1 -1 1)": {"PBEsol": -1, "r²SCAN": -8, "RPBE": -7}}, "meV_per_%_of_strain_under_uniaxial_stress": {"[1 0 0], [0 0 1]": {"PBEsol": 19, "r²SCAN": 14, "RPBE": 13}, "[0 1 0]": {"PBEsol": -90, "r²SCAN": -83, "RPBE": -77}}}, "classical_rates_with_an_assumed_prefactor_of_1e13_per_s": {"at_400_°C": {"log10_of_hops_per_s": {"PBEsol": 3.2, "r²SCAN": 4.4, "RPBE": 5.3}, "factor_at_1_GPa_of_pressure": {"PBEsol": 0.78, "r²SCAN": 0.75, "RPBE": 0.73}, "range_of_the_methods_in_decades": 2.1}}}, "agreement_of_the_methods": "Each of the defect's volumes and slopes has 3 methods. Of the 6 that aren't close to zero, they agree on every sign, and their range is a median 11% of the largest size.", "series_in_PBEsol": {"hydrostatic_pressure": {"volume_change_%": [-1.5, 0.0, 1.5], "pressure_GPa": [4.63, 0.0, -4.26], "lowest_form": {"mean_distance_from_Si_to_its_11_nearest_Rh_Å": [2.629, 2.643, 2.657], "mean_distance_from_an_empty_site_of_Rh_to_its_neighbours_Å": [2.611, 2.628, 2.646]}, "saddle": {"mean_distance_from_Si_to_its_6_nearest_Rh_Å": [2.451, 2.459, 2.467], "mean_distance_from_an_empty_site_of_Rh_to_its_neighbours_less_any_that_has_left_its_site_Å": [2.673, 2.689, 2.706]}, "barrier_eV": [1.377, 1.312, 1.246]}, "biaxial_strain_on_(1 1 1)_unless_another_is_named": {"strain_%": [-2.0, -1.0, 0.0, 1.0, 2.0], "stress_GPa": [-14.8, -6.96, 0.0, 6.14, 11.53], "volume_change_per_unit_strain": 1.47, "lowest_form": {"plane": ["(1 1 1)", "(1 1 1)", null, "(1 -1 -1)", "(1 -1 -1)"], "mean_distance_from_Si_to_its_11_nearest_Rh_Å": [2.614, 2.628, 2.643, 2.656, 2.668], "mean_distance_from_an_empty_site_of_Rh_to_its_neighbours_Å": [2.597, 2.613, 2.628, 2.646, 2.667]}, "saddle": {"plane": ["(1 -1 1)", "(1 -1 1)", null, "(1 -1 -1)", "(1 -1 -1)"], "mean_distance_from_Si_to_its_6_nearest_Rh_Å": [2.444, 2.452, 2.459, 2.468, 2.477], "mean_distance_from_an_empty_site_of_Rh_to_its_neighbours_less_any_that_has_left_its_site_Å": [2.659, 2.674, 2.689, 2.707, 2.725]}, "barrier_eV": [1.285, 1.306, 1.312, 1.222, 1.124]}, "uniaxial_stress_along_[1 0 0]_unless_another_is_named": {"strain_%": [-1.0, 0.0, 1.0], "stress_GPa": [-3.49, 0.0, 3.43], "volume_change_per_unit_strain": 0.39, "lowest_form": {"direction": ["[0 0 1]", null, "[1 0 0]"], "mean_distance_from_Si_to_its_11_nearest_Rh_Å": [2.636, 2.643, 2.645], "mean_distance_from_an_empty_site_of_Rh_to_its_neighbours_Å": [2.623, 2.628, 2.632]}, "saddle": {"direction": ["[1 0 0]", null, "[0 1 0]"], "mean_distance_from_Si_to_its_6_nearest_Rh_Å": [2.461, 2.459, 2.467], "mean_distance_from_an_empty_site_of_Rh_to_its_neighbours_less_any_that_has_left_its_site_Å": [2.684, 2.689, 2.693]}, "barrier_eV": [1.307, 1.312, 1.23]}}, "run_times": ["PBEsol relaxation and search for lower states of the perfect supercell, in the DFT code (108 atoms): 56 s on 32 vCPUs (AMD EPYC).", "PBEsol relaxation and search for lower states, in the DFT code (107 atoms): 390 s on 32 vCPUs (Intel Xeon).", "PBEsol relaxations and searches for lower states under strain of the perfect supercell, in the DFT code, 7 runs (108 atoms): 118 to 452 s each on 32 vCPUs (AMD EPYC).", "PBEsol relaxations and searches for lower states under strain, in the DFT code, 3 runs (107 atoms): 676 to 1,587 s each on 32 vCPUs (AMD EPYC).", "PBEsol saddle search, in the DFT code (107 atoms): 628 s on 32 vCPUs (AMD EPYC).", "PBEsol saddle search and search for lower states, in the DFT code (107 atoms): 426 s on 32 vCPUs (AMD EPYC).", "PBEsol saddle searches and searches for lower states under strain, in the DFT code, 3 runs (107 atoms): 970 to 2,398 s each on 32 vCPUs (AMD EPYC).", "r²SCAN relaxation and search for lower states of the perfect supercell, in the DFT code (108 atoms): 114 s on 32 vCPUs (AMD EPYC).", "r²SCAN relaxation and search for lower states, in the DFT code (107 atoms): 787 s on 32 vCPUs (AMD EPYC).", "r²SCAN saddle search and search for lower states, in the DFT code (107 atoms): 702 s on 32 vCPUs (AMD EPYC).", "RPBE relaxation and search for lower states of the perfect supercell, in the DFT code (108 atoms): 70 s on 32 vCPUs (AMD EPYC).", "RPBE relaxation and search for lower states, in the DFT code (107 atoms): 368 s on 32 vCPUs (AMD EPYC).", "RPBE saddle search and search for lower states, in the DFT code (107 atoms): 465 s on 32 vCPUs (AMD EPYC)."]}